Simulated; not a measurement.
{"formula": "Sr2TiNbO6", "space_group": "C2/m", "property": "plasma frequency and Fermi velocity", "method": {"name": "r²SCAN+U (U = 1.4 eV on Ti)", "program": "The DFT code and BoltzTraP2 26.3.1", "known_error": "In our tests on 28 metals, its plasma frequencies missed the measured ones by 13% in the median and were mostly too high, most of all in the magnets Fe and FeSn, at 1.7 and 2.6 times the measured."}, "notes": ["BoltzTraP2 interpolated the bands from 476 irreducible k-points. The sums over the Fermi surface are at 300 K, without spin–orbit coupling. The plasma frequency is Drude's, unscreened. All electrons are taken to have one mean free path λ, which isn't calculated. Correlations that make electrons heavier are left out.", "These figures depend on the U, and this method can leave a real Mott insulator metallic.", "These are the figures of the magnetic order that is given, and can change much with that order.", "The remaining notes are on the crystal's structure and ground state.", "r²SCAN+U can choose the wrong magnetic order, or give one to a crystal that really has none."], "caution": "The crystal's structure or ground state is in some doubt; see the notes after the results.", "values": {"plasma_frequency_eV": 3.43, "rms_fermi_velocity_1e5_m_per_s": 4.95, "resistivity_times_mean_free_path_1e-16_ohm_m2": 20.9, "lowest_plasma_frequency_eV": 3.39, "highest_plasma_frequency_eV": 3.46, "resistivity_times_mean_free_path_along_best_axis_1e-16_ohm_m2": 20.6, "resistivity_times_mean_free_path_along_worst_axis_1e-16_ohm_m2": 21.2, "spin_polarisation_of_current_percent": 34}, "structure": {"cell": {"a": 9.722, "b": 5.615, "c": 5.631, "beta": 125.38}, "sites": [["Sr", "4i", 0.2501, 0, 0.7513], ["Ti", "2a", 0, 0, 0], ["Nb", "2d", 0, 0.5, 0.5], ["O", "4i", 0.2485, 0, 0.2842], ["O", "8j", 0.0182, 0.2485, 0.7698]], "relaxed_in": "r²SCAN+U (U = 1.4 eV on Ti)", "starting_structure": "a calculated one from the Alexandria database"}, "ground_state": {"method": "r²SCAN+U", "program": "dft", "energy_above_hull_meV_per_atom": 0, "magnetic_order": "ferromagnetic", "kind_of_order_is_decided_in_this_method": false}, "notes_on_the_results": {"notes": ["The plasma frequency is 3.46 eV along b, 3.43 along c and 3.39 normal to the bc plane, with a root mean square of 3.43.", "The resistivity times λ is 20.6 × 10⁻¹⁶ Ω m² along b, 20.9 at 2° from c and 21.2 at 2° from the normal to the bc plane, with a harmonic mean of 20.9.", "The mean plasma frequency is 2.81 eV for the majority spin and 1.96 eV for the minority spin, which add in squares. In these sums the two spins have 0.13 and 0.10 states per eV and atom, with root-mean-square velocities of 5.47 and 4.24 × 10⁵ m/s. With one relaxation time, the current's spin polarisation is 34%, in favour of the majority spin.", "The remaining notes are on the crystal's structure and ground state.", "The magnetic order is undecided, since the lowest states are too close to rank with confidence.", "The crystal comes out as a metal with its U, which suits insulators: a U favours moments, and an order of charges or orbitals that would open a gap can be missed."]}, "run_times": {"this_property": ["r²SCAN+U single point with band energies, 3 runs (10 atoms, 9×9×9 k-mesh, spin-polarised): from 31 s (bands at 163 k-points) to 38 s (bands at 476 k-points) on 16 vCPUs (AMD EPYC), summing to 1.8 min.", "BoltzTraP2, band interpolation and Boltzmann transport, 2 runs (10 atoms, 6 bands): 5 s (163 irreducible k-points) and 5 s (476 irreducible k-points) on 4 vCPUs (Intel Xeon).", "Together these used 29 vCPU-minutes."]}}